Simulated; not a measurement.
{"formula": "CeAgTeS", "space_group": "R-3m", "property": "relaxed structure and formation energy", "method": {"name": "r²SCAN+rVV10", "program": "dft", "known_error": "On compounds with a large volume per atom in our tests, it missed measured formation enthalpies by 0.06 eV per atom and volumes by 1.7% on average. Its competing phases and elements may have used any of our builds. Put on one zero, their energies agreed within 0.13 meV per atom in nine of ten, but about one magnetic run in fifty ended in another state."}, "notes": ["A learned potential took the relaxation's first steps, and DFT finished it. No distortion of lower symmetry was looked for, except any that an order of spins or orbitals brings, so the crystal may be unstable against one.", "The values with spin–orbit coupling rest on a further run, with no atom moved and the spins started along c. All the others leave it out.", "The hull is built from a list of measured and predicted phases of these elements, in the same method. Most of those were relaxed by a learned potential and then loosely by DFT, which in a few left the potential's cell as it was.", "In our tests the cohesive energies of 22 transition metals missed by 0.4 eV per atom on average, and a compound carries its elements' errors in proportion.", "The formation energy is relative to fcc Ag, fcc Ce, trigonal Te and orthorhombic S₈.", "Our list of phases has no other structure of this formula, so none was compared.", "r²SCAN leaves the 4f electron of trivalent Ce at the Fermi level, which can make an insulator a metal. A partly filled 4f shell has several states in r²SCAN, and a calculation can end in one that is up to 0.1 eV per atom above the lowest.", "Beside the open 4f shell of trivalent Ce, Eu or Yb, the gap in r²SCAN+rVV10 usually opens at the 4f levels, and was 4 to 8 times too narrow in our tests on five oxides.", "r²SCAN+rVV10 can choose the wrong magnetic order, or give one to a crystal that really has none.", "The moment on Ce is the spin alone, without the orbital moment, which opposes the spin and is usually larger."], "caution": "Some of these results are doubtful; see the notes after them.", "values": {"formation_energy_eV_per_atom": -1.395, "energy_above_hull_meV_per_atom": 12, "cohesive_energy_eV_per_atom": 4.67, "band_gap_eV": 0.49, "gap_is_direct": false, "least_direct_gap_eV": 0.69, "density_g_per_cm3": 6.24, "volume_Å3_per_atom": 27.13, "magnetic_order": "ferromagnetic", "kind_of_order_is_decided_in_this_method": false, "net_moment_μB_per_formula_unit": 1.0, "formation_energy_with_spin_orbit_eV_per_atom": -1.388, "band_gap_with_spin_orbit_eV": 0.46, "dimensions_of_bonding": 3, "is_polar": false, "nearest_neighbours_Å": {"Ce–S": 2.79, "Ag–Te": 2.85}, "neighbours": {"Ag": "4 Te (1 at 2.85 and 3 at 2.88 Å) and 3 Ag at 3.22 Å [AgTe₄ tetrahedron]", "Ce": "4 S (3 at 2.79 and 1 at 2.88 Å) and 3 Te at 3.37 Å", "Te": "4 Ag (1 at 2.85 and 3 at 2.88 Å) and 3 Ce at 3.37 Å", "S": "4 Ce (3 at 2.79 and 1 at 2.88 Å)"}, "lowest_mixture_of_other_formulas": [{"formula": "Ce2S3", "space_group": "Pnma", "share_of_atoms": 0.417, "formation_energy_eV_per_atom": -2.417, "structure_is_from": "the Materials Project"}, {"formula": "Ag2Te", "space_group": "P2_1/c", "share_of_atoms": 0.275, "formation_energy_eV_per_atom": -0.081, "structure_is_from": "the Materials Project"}, {"formula": "Ce10Te19", "space_group": "P4_2/n", "share_of_atoms": 0.242, "formation_energy_eV_per_atom": -1.563, "structure_is_from": "the Materials Project"}, {"formula": "Ag", "share_of_atoms": 0.067}], "energy_above_that_mixture_meV_per_atom": 12}, "structure": {"cell": {"a": 4.637, "c": 34.964}, "sites": [["Ag", "6c", 0, 0, 0.1922], ["Ce", "6c", 0, 0, 0.3856], ["Te", "6c", 0, 0, 0.1107], ["S", "6c", 0, 0, 0.3033]], "relaxed_in": "r²SCAN+rVV10", "before_relaxation": {"source": "a calculated one from the Alexandria database", "space_group": "R-3m", "cell": {"a": 4.655, "c": 34.943}, "sites": [["Ag", "6c", 0, 0, 0.1925], ["Ce", "6c", 0, 0, 0.3843], ["Te", "6c", 0, 0, 0.1098], ["S", "6c", 0, 0, 0.3033]]}}, "notes_on_the_results": {"notes": ["Another state ties with parallel spins, which are shown by convention.", "Through its 4 Te, Ag shares edges with 3 Ag and 3 Ce, and corners with 6 Ag (Ag–Te–Ag 107°) and 6 Ce. Through its 3 Te and 4 S, Ce shares edges with 3 Ag and 9 Ce, and corners with 6 Ag.", "The magnetic order is undecided, since the lowest states are too close to rank with confidence.", "The band gap is indirect, from a point near k = (0.03, 0.03, 0.11) to a point near k = (0.33, 0.31, 0.22). Both edges of the gap belong to the majority spin. The least direct gap within one spin lies at Γ. Here k is in the reciprocal axes of the conventional cell."]}, "run_times": {"relaxation_and_ground_state": ["The learned potential PET-MAD, first guess at the structure, which DFT may not use (8 atoms): 10 s on 4 vCPUs (AMD EPYC).", "r²SCAN+rVV10 single point, 11 runs (spin-polarised): from 65 s (8 atoms, 98 k-points, light settings) to 3.3 min (8 atoms, 256 k-points) on 4 vCPUs (Intel Xeon), summing to 20 min.", "r²SCAN+rVV10 single point, 7 runs (spin-polarised): from 22 s (16 atoms, 64 k-points, light settings) to 3.7 min (16 atoms, 50 k-points, light settings) on 16 vCPUs, summing to 12 min.", "r²SCAN+rVV10 relaxation (8 atoms, 100 k-points, spin-polarised, 6 steps): 97 s on 16 vCPUs (Intel Xeon).", "r²SCAN+rVV10 single point (8 atoms, 100 k-points, light settings): 10 s on 4 vCPUs (Intel Xeon).", "r²SCAN+rVV10 single point (32 atoms, 64 k-points, spin-polarised, light settings): 80 s on 16 vCPUs (AMD EPYC).", "r²SCAN+rVV10 single point with band energies, 3 runs (8 atoms, 242 k-points, spin-polarised): from 24 s (bands at 89 k-points) to 53 s (bands at 15 k-points) on 16 vCPUs, summing to 2.0 min.", "r²SCAN+rVV10 single point with band energies (8 atoms, 64 k-points, bands at 15 k-points, spin-polarised): 2.5 min on 4 vCPUs (Intel Xeon).", "r²SCAN+rVV10+SOC single point with band energies (8 atoms, 64 k-points, bands at 15 k-points): 1.9 min on 16 vCPUs (Intel Xeon).", "Together these used 6.5 vCPU-hours."]}}